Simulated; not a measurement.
{"subject": "A step of wet etching: the Si–N bond of Si(NH₂)F₂–N(SiH₃)₂, attacked in water by H₂PO₄⁻, with 3 further water molecules", "context": "The cluster is a free molecule that stands for one site of silicon nitride, with no lattice to hold it. The etchant is met in hot phosphoric acid. Clusters and etchants are crossed systematically, so this needn't be a workable etch, and one step's rate isn't a film's etch rate.", "cluster_smiles": "N[Si:1](F)(F)[N:2]([SiH3])[SiH3]", "etchant_smiles": "[O-:3]P(O)(O)=O", "numbered_atoms": "1 is the centre, 2 leaves it, and 3 or an atom like it attacks. Protons on N, O, S and halogens are free to move, so the names are of the starting forms.", "total_charge": -1, "method": {"search": "A learned potential (OrbMol-v2), with a correction for the solvent that we fitted to DFT, searched at random for the complexes, intermediates and saddles, with protons passing directly or by way of the other molecules. It kept only paths on which the named etchant breaks the named bond, though a water may bind the centre too, and which leave the cluster's other bonds whole. So an attack by another of the molecules, on another bond or on a capping group may be faster. Most of that search ran on a quicker network that we taught to copy the potential, which then refined the lowest. All structures are closed shells, so no path by way of radicals, or of the solid's own electrons and holes, was searched.", "structures_and_vibrations": "B3LYP-D4 in PySCF, in a C-PCM continuum of water with SMD's radii (but at least 2 Å for metals), then converged the lowest candidates, followed each saddle downhill to both its ends by relaxations in short steps, and gave the vibrations, by differences of its forces. Its basis is def2-SVP on H to F, and def2-TZVP on heavier atoms without the main groups' f functions, with diffuse functions on N, chalcogens and halogens. Every structure, vibration and energy here is from DFT or beyond. ", "energies": "Final energies are single points by PySCF, in the def2-TZVPD basis with density fitting, in SMD's continuum of water at 25 °C, with SMD18's radii for Br and I and at least 2 Å for each metal. Elements past Kr have def2's scalar-relativistic core potentials, and there is no other relativity, no spin–orbit coupling and no counterpoise correction. The second continuum is C-PCM, with 1.2 times the van der Waals radii (1.32 Å for H, and at least 2.4 Å for metals) and no surface tensions. The values in a vacuum are on the same structures. There most ions with two or more negative charges don't bind their last electrons, which only the basis holds in. CCSD(T) is a composite estimate of its basis limit in a vacuum, with ωB97M-V's solvation energy added: Hartree–Fock in quadruple zeta, MP2's correlation extrapolated from triple and quadruple zeta (both by PySCF), and Psi4's DLPNO-CCSD(T) less its local MP2 in triple zeta, with its normal cut-offs, but for a tight one on pairs and looser ones on triples. The bases are jun-cc-pV(n+d)Z for H, B to F and Al to Cl, cc-pwCVnZ for the d block, and aug-cc-pwCVnZ less its highest diffuse shell for the heavier p block, with core potentials from Cu on. The d block's outer cores and the heavier p block's d shells are correlated, and other cores are frozen. On 14 small reactions of ours, the local approximation was 0.014 eV (0.6% of their mean size) from canonical CCSD(T) on average, and at most 0.04 eV (3%), and bound every complex a little too weakly.", "charges_and_bond_orders": "Charges, Wiberg's bond orders (both in intrinsic atomic orbitals) and frontier levels are ωB97M-V's in SMD. Atoms are numbered by their lines in that point's own structure, and angles are in degrees.", "free_energies": "A free energy adds to each method's energy the zero-point and thermal terms of a rigid rotor and harmonic oscillator, with Grimme's free-rotor entropy for soft modes, at 1 mol/L. Each state is the lowest arrangement that was found for it, with no symmetry number or entropy of conformers, so values are for one bond. Changes of conformer and of hydrogen bonds, the moves of protons away from an intermediate's centre or within the reactants' and products' complexes, and a metal's uptake of water are all taken to be fast.", "barriers_and_rates": "The barrier is the largest rise in free energy along the path, from the separate reactants, their complex, or any intermediate that is reached before that rise's top. B3LYP-D4, with estimated thermal terms, judges which minima off the path are so reached. But where such a minimum seemed deep enough to raise the barrier, and its way in lay within about 30 kJ/mol of that top, ωB97M-V at 25 °C settles it for all methods. Every method's barrier is along the path that is lowest by ωB97M-V, which needn't be its own lowest. Rates are Eyring's, with no tunnelling or recrossing. The continuum is that of pure water at 25 °C at every temperature, which is a rough stand-in for a hot or concentrated bath, and its own entropy is counted in the energy. Bringing molecules together costs a gas's entropy here, so a barrier from the separate reactants probably grows too fast with temperature, by roughly 15 kJ/mol in 100 K, and these rates give no reliable activation energy."}, "known_errors": "These calculations missed their check against measurements, in every method. On 31 measured rates of molecules in water, ωB97M-V's barriers are 13 kJ/mol (17%) off on average, which is over a hundredfold in rate. It orders 49 of 53 clearly different pairs of molecules' rates rightly, but its differences are about as far off as the measured ones are large. Against 19 etch rates of Si, Ge and their compounds, each taken as one site's barrier, it's 27 kJ/mol (30%) off, and orders only 16 of 21 clear pairs rightly, so it doesn't predict selectivities. Its 22 activation energies are 30 kJ/mol (51%) too low on average. No molecule tested an oxidation, fluoride's attack on Si, or any bond of Si or Ge but Si–O, and nothing tested HfO₂, ZrO₂, a low-k film or any III–V compound but AlN. For Si–N bonds, ωB97M-V's barriers are 38 kJ/mol (40%) too low on average against six etch rates of silicon nitride, and they wrongly make it faster than silica in dilute HF. In our own tests, three new searches in place of the one, with an earlier and less thorough way of following them up, moved 102 barriers by 4 kJ/mol (6%) on average, 13 of them by over 10, and by at most 26. Converging and vibrating the structures again in a triple-zeta basis on every atom moved 21 smaller cases' barriers by 1.2 kJ/mol (1.4%) on average, and by at most 4. The forces leave out the grid's response. Adding it, on a finer grid, moved 34 structures' free energies by 0.3 kJ/mol on average (0.4% of a typical barrier), and by at most 3.", "separate_reactants": {"about": "The zero of every level is the cluster alone at 1 mol/L, and the etchant together with its waters at 1 mol/L, each in the continuum.", "cluster": {"centre": "Si2", "centre's_charge": 1.95, "centre's_neighbours": [{"atoms": "Si2–N5", "group": "N(Si)(Si), which leaves", "length_ang": 1.698, "bond_order": 0.79, "charge": -1.35, "hydrogen_bonds_accepted": 0}, {"atoms": "Si2–N1", "group": "NH₂", "length_ang": 1.677, "bond_order": 0.87, "charge": -1.05, "hydrogen_bonds_accepted": 0, "angle_from_the_leaving_atom": 112}, {"atoms": "Si2–F3", "group": "F", "length_ang": 1.615, "bond_order": 0.62, "charge": -0.58, "hydrogen_bonds_accepted": 0, "angle_from_the_leaving_atom": 108}, {"atoms": "Si2–F4", "group": "F", "length_ang": 1.611, "bond_order": 0.63, "charge": -0.58, "hydrogen_bonds_accepted": 0, "angle_from_the_leaving_atom": 113}], "highest_filled_eV": -10.214, "lowest_empty_eV": 0.811}, "etchant_with_its_waters": {"molecules": "H₂PO₄⁻ + 3 H₂O", "highest_filled_eV": -10.132}}, "mechanism": "associative: the centre takes a new group, and the bond breaks afterwards", "lowest_path_found": [{"point": "the reactants' complex", "molecules": "Si₃H₈N₂F₂ + H₂PO₄⁻ + 3 H₂O", "free_energy_at_25_C_kJ_per_mol": {"ωB97M-V": 21.8, "PBE0-D3(BJ)": 17.8, "r²SCAN-D4": 18.9, "LC-ωPBE-D3(BJ)": 18.1, "ωB97M-V in C-PCM": 27.0}, "energy_without_thermal_terms_by_ωB97M-V_kJ_per_mol": -31.5, "centre": "Si2", "centre's_charge": 1.96, "centre's_neighbours": [{"atoms": "Si2–N5", "group": "N(Si)(Si), which leaves", "length_ang": 1.694, "bond_order": 0.8, "charge": -1.35, "hydrogen_bonds_accepted": 0}, {"atoms": "Si2–N1", "group": "NH₂", "length_ang": 1.695, "bond_order": 0.82, "charge": -1.03, "hydrogen_bonds_accepted": 1, "angle_from_the_leaving_atom": 114}, {"atoms": "Si2–F3", "group": "F", "length_ang": 1.609, "bond_order": 0.63, "charge": -0.57, "hydrogen_bonds_accepted": 0, "angle_from_the_leaving_atom": 108}, {"atoms": "Si2–F4", "group": "F", "length_ang": 1.611, "bond_order": 0.63, "charge": -0.57, "hydrogen_bonds_accepted": 0, "angle_from_the_leaving_atom": 111}]}, {"point": "held point 1", "what": "No clearly lower saddle was found for this part, in which Si2–O8 forms. So B3LYP-D4 held that bond at a series of lengths, and relaxed each structure from its neighbour, starting from an arrangement that the learned potential had searched for. This is that scan's highest point.", "scan's_lengths_ang": [1.81, 1.95, 2.1, 2.27, 2.44, 2.6, 2.76, 2.92, 3.08, 3.24, 3.4], "scan's_B3LYP-D4_energies_above_a_minimum_with_the_bond_whole_kJ_per_mol": [16.8, 18.8, 26.7, 33.5, 37.1, 38.3, 38.8, 39.2, 39.5, 39.8, 39.2], "free_energy_at_25_C_kJ_per_mol": {"ωB97M-V": 30.0, "PBE0-D3(BJ)": 30.1, "r²SCAN-D4": 26.6, "LC-ωPBE-D3(BJ)": 31.7, "ωB97M-V in C-PCM": 30.8}, "energy_without_thermal_terms_by_ωB97M-V_kJ_per_mol": -30.3, "centre": "Si2", "centre's_charge": 1.95, "centre's_neighbours": [{"atoms": "Si2–N5", "group": "N(Si)(Si), which leaves", "length_ang": 1.697, "bond_order": 0.8, "charge": -1.34, "hydrogen_bonds_accepted": 0}, {"atoms": "Si2–N1", "group": "NH₂", "length_ang": 1.699, "bond_order": 0.81, "charge": -1.03, "hydrogen_bonds_accepted": 1, "angle_from_the_leaving_atom": 118}, {"atoms": "Si2–F3", "group": "F", "length_ang": 1.605, "bond_order": 0.64, "charge": -0.57, "hydrogen_bonds_accepted": 0, "angle_from_the_leaving_atom": 110}, {"atoms": "Si2–F4", "group": "F", "length_ang": 1.617, "bond_order": 0.62, "charge": -0.58, "hydrogen_bonds_accepted": 0, "angle_from_the_leaving_atom": 110}, {"atoms": "Si2–O8", "group": "O(P)", "length_ang": 3.239, "bond_order": 0, "charge": -1.05, "hydrogen_bonds_accepted": 1, "angle_from_the_leaving_atom": 72}]}, {"point": "intermediate 1", "what": "an adduct", "molecules": "Si₃H₁₀PN₂O₄F₂⁻ + 3 H₂O", "free_energy_at_25_C_kJ_per_mol": {"ωB97M-V": -2.8, "PBE0-D3(BJ)": -0.9, "r²SCAN-D4": -7.5, "LC-ωPBE-D3(BJ)": -2.6, "ωB97M-V in C-PCM": -8.5}, "energy_without_thermal_terms_by_ωB97M-V_kJ_per_mol": -73.6, "centre": "Si2", "centre's_charge": 1.86, "centre's_neighbours": [{"atoms": "Si2–N5", "group": "N(Si)(Si), which leaves", "length_ang": 1.751, "bond_order": 0.72, "charge": -1.32, "hydrogen_bonds_accepted": 0}, {"atoms": "Si2–N1", "group": "NH₂", "length_ang": 1.743, "bond_order": 0.75, "charge": -1.0, "hydrogen_bonds_accepted": 1, "angle_from_the_leaving_atom": 128}, {"atoms": "Si2–F3", "group": "F", "length_ang": 1.719, "bond_order": 0.47, "charge": -0.63, "hydrogen_bonds_accepted": 0, "angle_from_the_leaving_atom": 91}, {"atoms": "Si2–F4", "group": "F", "length_ang": 1.748, "bond_order": 0.44, "charge": -0.6, "hydrogen_bonds_accepted": 1, "angle_from_the_leaving_atom": 90}, {"atoms": "Si2–O8", "group": "O(P)", "length_ang": 1.706, "bond_order": 0.6, "charge": -0.97, "hydrogen_bonds_accepted": 0, "angle_from_the_leaving_atom": 116}]}, {"point": "saddle 1", "what": "Between the two ends of its descents, H17 moves from O14 to N1 and H29 moves from O10 to O14.", "unstable_mode_per_cm": "963i", "that_mode_mostly_changes": ["O10–H29", "O14–H29", "N1–H17", "O14–H17"], "free_energy_at_25_C_kJ_per_mol": {"ωB97M-V": 9.2, "PBE0-D3(BJ)": 2.8, "r²SCAN-D4": -7.9, "LC-ωPBE-D3(BJ)": 3.2, "ωB97M-V in C-PCM": 10.5}, "energy_without_thermal_terms_by_ωB97M-V_kJ_per_mol": -49.0, "centre": "Si2", "centre's_charge": 1.87, "centre's_neighbours": [{"atoms": "Si2–N5", "group": "N(Si)(Si), which leaves", "length_ang": 1.743, "bond_order": 0.74, "charge": -1.31, "hydrogen_bonds_accepted": 0}, {"atoms": "Si2–N1", "group": "NH₂", "length_ang": 1.78, "bond_order": 0.67, "charge": -0.94, "hydrogen_bonds_accepted": 1, "angle_from_the_leaving_atom": 126}, {"atoms": "Si2–F3", "group": "F", "length_ang": 1.716, "bond_order": 0.48, "charge": -0.63, "hydrogen_bonds_accepted": 0, "angle_from_the_leaving_atom": 92}, {"atoms": "Si2–F4", "group": "F", "length_ang": 1.745, "bond_order": 0.44, "charge": -0.61, "hydrogen_bonds_accepted": 1, "angle_from_the_leaving_atom": 91}, {"atoms": "Si2–O8", "group": "O(P)", "length_ang": 1.688, "bond_order": 0.64, "charge": -0.98, "hydrogen_bonds_accepted": 0, "angle_from_the_leaving_atom": 119}], "other_changing_bonds": [{"atoms": "N1–H17", "length_ang": 1.417, "bond_order": 0.33}, {"atoms": "O10–H29", "length_ang": 1.244, "bond_order": 0.39}, {"atoms": "O14–H17", "length_ang": 1.128, "bond_order": 0.52}, {"atoms": "O14–H29", "length_ang": 1.173, "bond_order": 0.45}]}, {"point": "intermediate 2", "what": "an adduct", "molecules": "Si₃H₁₀PN₂O₄F₂⁻ + 3 H₂O", "free_energy_at_25_C_kJ_per_mol": {"ωB97M-V": -28.3, "PBE0-D3(BJ)": -27.0, "r²SCAN-D4": -32.7, "LC-ωPBE-D3(BJ)": -32.7, "ωB97M-V in C-PCM": -26.1}, "energy_without_thermal_terms_by_ωB97M-V_kJ_per_mol": -98.2, "centre": "Si2", "centre's_charge": 1.9, "centre's_neighbours": [{"atoms": "Si2–N5", "group": "N(Si)(Si), which leaves", "length_ang": 1.735, "bond_order": 0.77, "charge": -1.31, "hydrogen_bonds_accepted": 0}, {"atoms": "Si2–N1", "group": "NH₃", "length_ang": 1.864, "bond_order": 0.53, "charge": -0.79, "hydrogen_bonds_accepted": 0, "angle_from_the_leaving_atom": 123}, {"atoms": "Si2–F3", "group": "F", "length_ang": 1.709, "bond_order": 0.48, "charge": -0.63, "hydrogen_bonds_accepted": 0, "angle_from_the_leaving_atom": 92}, {"atoms": "Si2–F4", "group": "F", "length_ang": 1.705, "bond_order": 0.48, "charge": -0.63, "hydrogen_bonds_accepted": 0, "angle_from_the_leaving_atom": 92}, {"atoms": "Si2–O10", "group": "O(P)", "length_ang": 1.664, "bond_order": 0.68, "charge": -0.98, "hydrogen_bonds_accepted": 0, "angle_from_the_leaving_atom": 124}]}, {"point": "saddle 2", "what": "Between the two ends of its descents, Si2–O15 forms.", "unstable_mode_per_cm": "69i", "that_mode_mostly_changes": ["Si2–O15"], "free_energy_at_25_C_kJ_per_mol": {"ωB97M-V": -9.7, "PBE0-D3(BJ)": -5.7, "r²SCAN-D4": -10.5, "LC-ωPBE-D3(BJ)": -13.4, "ωB97M-V in C-PCM": -5.7}, "energy_without_thermal_terms_by_ωB97M-V_kJ_per_mol": -81.9, "centre": "Si2", "centre's_charge": 1.89, "centre's_neighbours": [{"atoms": "Si2–N5", "group": "N(Si)(Si), which leaves", "length_ang": 1.732, "bond_order": 0.72, "charge": -1.33, "hydrogen_bonds_accepted": 0}, {"atoms": "Si2–N1", "group": "NH₃", "length_ang": 1.892, "bond_order": 0.51, "charge": -0.77, "hydrogen_bonds_accepted": 0, "angle_from_the_leaving_atom": 106}, {"atoms": "Si2–F3", "group": "F", "length_ang": 1.685, "bond_order": 0.53, "charge": -0.61, "hydrogen_bonds_accepted": 0, "angle_from_the_leaving_atom": 99}, {"atoms": "Si2–F4", "group": "F", "length_ang": 1.678, "bond_order": 0.56, "charge": -0.58, "hydrogen_bonds_accepted": 1, "angle_from_the_leaving_atom": 110}, {"atoms": "Si2–O12", "group": "O(P)", "length_ang": 1.705, "bond_order": 0.59, "charge": -0.99, "hydrogen_bonds_accepted": 0, "angle_from_the_leaving_atom": 98}, {"atoms": "Si2–O15", "group": "OH₂", "length_ang": 3.01, "bond_order": 0.05, "charge": -0.82, "hydrogen_bonds_accepted": 1, "angle_from_the_leaving_atom": 174}]}, {"point": "intermediate 3", "what": "an adduct", "molecules": "Si₃H₁₂PN₂O₅F₂⁻ + 2 H₂O", "free_energy_at_25_C_kJ_per_mol": {"ωB97M-V": -30.8, "PBE0-D3(BJ)": -26.8, "r²SCAN-D4": -34.2, "LC-ωPBE-D3(BJ)": -37.0, "ωB97M-V in C-PCM": -29.0}, "energy_without_thermal_terms_by_ωB97M-V_kJ_per_mol": -110.3, "centre": "Si2", "centre's_charge": 1.84, "centre's_neighbours": [{"atoms": "Si2–N5", "group": "N(Si)(Si), which leaves", "length_ang": 1.796, "bond_order": 0.63, "charge": -1.32, "hydrogen_bonds_accepted": 0}, {"atoms": "Si2–N1", "group": "NH₃", "length_ang": 1.938, "bond_order": 0.46, "charge": -0.76, "hydrogen_bonds_accepted": 0, "angle_from_the_leaving_atom": 94}, {"atoms": "Si2–F3", "group": "F", "length_ang": 1.695, "bond_order": 0.5, "charge": -0.62, "hydrogen_bonds_accepted": 0, "angle_from_the_leaving_atom": 95}, {"atoms": "Si2–F4", "group": "F", "length_ang": 1.717, "bond_order": 0.49, "charge": -0.6, "hydrogen_bonds_accepted": 1, "angle_from_the_leaving_atom": 96}, {"atoms": "Si2–O12", "group": "O(P)", "length_ang": 1.739, "bond_order": 0.55, "charge": -0.99, "hydrogen_bonds_accepted": 0, "angle_from_the_leaving_atom": 93}, {"atoms": "Si2–O15", "group": "OH₂", "length_ang": 1.948, "bond_order": 0.39, "charge": -0.7, "hydrogen_bonds_accepted": 0, "angle_from_the_leaving_atom": 178}]}, {"point": "saddle 3", "what": "Between the two ends of its descents, H26 moves from O15 to O11.", "unstable_mode_per_cm": "697i", "that_mode_mostly_changes": ["O15–H26", "O11–H26"], "free_energy_at_25_C_kJ_per_mol": {"ωB97M-V": -36.1, "PBE0-D3(BJ)": -34.7, "r²SCAN-D4": -43.8, "LC-ωPBE-D3(BJ)": -43.9, "ωB97M-V in C-PCM": -41.4}, "energy_without_thermal_terms_by_ωB97M-V_kJ_per_mol": -103.4, "note": "By ωB97M-V, with the thermal terms, it lies under a neighbouring minimum, and so is no barrier from that side.", "centre": "Si2", "centre's_charge": 1.84, "centre's_neighbours": [{"atoms": "Si2–N5", "group": "N(Si)(Si), which leaves", "length_ang": 1.812, "bond_order": 0.62, "charge": -1.32, "hydrogen_bonds_accepted": 0}, {"atoms": "Si2–N1", "group": "NH₃", "length_ang": 1.947, "bond_order": 0.45, "charge": -0.76, "hydrogen_bonds_accepted": 0, "angle_from_the_leaving_atom": 92}, {"atoms": "Si2–F3", "group": "F", "length_ang": 1.703, "bond_order": 0.49, "charge": -0.63, "hydrogen_bonds_accepted": 0, "angle_from_the_leaving_atom": 93}, {"atoms": "Si2–F4", "group": "F", "length_ang": 1.728, "bond_order": 0.48, "charge": -0.6, "hydrogen_bonds_accepted": 1, "angle_from_the_leaving_atom": 95}, {"atoms": "Si2–O12", "group": "O(P)", "length_ang": 1.774, "bond_order": 0.51, "charge": -0.98, "hydrogen_bonds_accepted": 0, "angle_from_the_leaving_atom": 90}, {"atoms": "Si2–O15", "group": "OH", "length_ang": 1.842, "bond_order": 0.48, "charge": -0.79, "hydrogen_bonds_accepted": 1, "angle_from_the_leaving_atom": 178}], "other_changing_bonds": [{"atoms": "O11–H26", "length_ang": 1.183, "bond_order": 0.44}, {"atoms": "O15–H26", "length_ang": 1.231, "bond_order": 0.39}]}, {"point": "intermediate 4", "what": "an adduct", "molecules": "Si₃H₁₂PN₂O₅F₂⁻ + 2 H₂O", "free_energy_at_25_C_kJ_per_mol": {"ωB97M-V": -36.5, "PBE0-D3(BJ)": -32.5, "r²SCAN-D4": -40.6, "LC-ωPBE-D3(BJ)": -42.5, "ωB97M-V in C-PCM": -43.7}, "energy_without_thermal_terms_by_ωB97M-V_kJ_per_mol": -108.2, "centre": "Si2", "centre's_charge": 1.84, "centre's_neighbours": [{"atoms": "Si2–N5", "group": "N(Si)(Si), which leaves", "length_ang": 1.825, "bond_order": 0.61, "charge": -1.32, "hydrogen_bonds_accepted": 0}, {"atoms": "Si2–N1", "group": "NH₃", "length_ang": 1.953, "bond_order": 0.44, "charge": -0.76, "hydrogen_bonds_accepted": 0, "angle_from_the_leaving_atom": 91}, {"atoms": "Si2–F3", "group": "F", "length_ang": 1.709, "bond_order": 0.49, "charge": -0.63, "hydrogen_bonds_accepted": 0, "angle_from_the_leaving_atom": 92}, {"atoms": "Si2–F4", "group": "F", "length_ang": 1.735, "bond_order": 0.48, "charge": -0.6, "hydrogen_bonds_accepted": 1, "angle_from_the_leaving_atom": 93}, {"atoms": "Si2–O12", "group": "O(P)", "length_ang": 1.794, "bond_order": 0.48, "charge": -0.97, "hydrogen_bonds_accepted": 0, "angle_from_the_leaving_atom": 89}, {"atoms": "Si2–O15", "group": "OH", "length_ang": 1.788, "bond_order": 0.54, "charge": -0.86, "hydrogen_bonds_accepted": 1, "angle_from_the_leaving_atom": 177}], "imaginary_modes_counted_as_real_per_cm": ["6i"]}, {"point": "saddle 4", "what": "Between the two ends of its descents, H28 moves from O8 to N5.", "unstable_mode_per_cm": "999i", "that_mode_mostly_changes": ["N5–H28", "O8–H28"], "free_energy_at_25_C_kJ_per_mol": {"ωB97M-V": -18.3, "PBE0-D3(BJ)": -18.4, "r²SCAN-D4": -27.5, "LC-ωPBE-D3(BJ)": -28.7, "ωB97M-V in C-PCM": -15.8}, "energy_without_thermal_terms_by_ωB97M-V_kJ_per_mol": -89.0, "centre": "Si2", "centre's_charge": 1.84, "centre's_neighbours": [{"atoms": "Si2–N5", "group": "N(Si)(Si), which leaves", "length_ang": 1.925, "bond_order": 0.5, "charge": -1.23, "hydrogen_bonds_accepted": 1}, {"atoms": "Si2–N1", "group": "NH₃", "length_ang": 1.988, "bond_order": 0.43, "charge": -0.75, "hydrogen_bonds_accepted": 0, "angle_from_the_leaving_atom": 91}, {"atoms": "Si2–F3", "group": "F", "length_ang": 1.696, "bond_order": 0.51, "charge": -0.64, "hydrogen_bonds_accepted": 0, "angle_from_the_leaving_atom": 176}, {"atoms": "Si2–F4", "group": "F", "length_ang": 1.73, "bond_order": 0.46, "charge": -0.59, "hydrogen_bonds_accepted": 1, "angle_from_the_leaving_atom": 88}, {"atoms": "Si2–O12", "group": "O(P)", "length_ang": 1.765, "bond_order": 0.54, "charge": -0.98, "hydrogen_bonds_accepted": 0, "angle_from_the_leaving_atom": 94}, {"atoms": "Si2–O15", "group": "OH", "length_ang": 1.731, "bond_order": 0.58, "charge": -0.88, "hydrogen_bonds_accepted": 1, "angle_from_the_leaving_atom": 88}], "other_changing_bonds": [{"atoms": "N5–H28", "length_ang": 1.311, "bond_order": 0.4}, {"atoms": "O8–H28", "length_ang": 1.2, "bond_order": 0.43}], "other_imaginary_modes_counted_as_real_per_cm": ["59i"]}, {"point": "intermediate 5", "what": "an adduct", "molecules": "Si₃H₁₂PN₂O₅F₂⁻ + 2 H₂O", "free_energy_at_25_C_kJ_per_mol": {"ωB97M-V": -38.8, "PBE0-D3(BJ)": -30.3, "r²SCAN-D4": -39.9, "LC-ωPBE-D3(BJ)": -44.8, "ωB97M-V in C-PCM": -38.2}, "energy_without_thermal_terms_by_ωB97M-V_kJ_per_mol": -119.4, "centre": "Si2", "centre's_charge": 1.86, "centre's_neighbours": [{"atoms": "Si2–N5", "group": "NH(Si)(Si), which leaves", "length_ang": 1.981, "bond_order": 0.43, "charge": -1.09, "hydrogen_bonds_accepted": 0}, {"atoms": "Si2–N1", "group": "NH₃", "length_ang": 1.925, "bond_order": 0.47, "charge": -0.76, "hydrogen_bonds_accepted": 0, "angle_from_the_leaving_atom": 175}, {"atoms": "Si2–F3", "group": "F", "length_ang": 1.709, "bond_order": 0.49, "charge": -0.63, "hydrogen_bonds_accepted": 0, "angle_from_the_leaving_atom": 89}, {"atoms": "Si2–F4", "group": "F", "length_ang": 1.701, "bond_order": 0.51, "charge": -0.64, "hydrogen_bonds_accepted": 0, "angle_from_the_leaving_atom": 88}, {"atoms": "Si2–O10", "group": "O(P)", "length_ang": 1.727, "bond_order": 0.55, "charge": -1.01, "hydrogen_bonds_accepted": 0, "angle_from_the_leaving_atom": 88}, {"atoms": "Si2–O15", "group": "OH", "length_ang": 1.742, "bond_order": 0.56, "charge": -0.88, "hydrogen_bonds_accepted": 1, "angle_from_the_leaving_atom": 92}]}, {"point": "saddle 5", "what": "Between the two ends of its descents, Si2–N5 breaks.", "unstable_mode_per_cm": "58i", "that_mode_mostly_changes": ["Si2–N5"], "free_energy_at_25_C_kJ_per_mol": {"ωB97M-V": -19.2, "PBE0-D3(BJ)": -9.8, "r²SCAN-D4": -22.1, "LC-ωPBE-D3(BJ)": -18.6, "ωB97M-V in C-PCM": -11.9}, "energy_without_thermal_terms_by_ωB97M-V_kJ_per_mol": -92.8, "centre": "Si2", "centre's_charge": 1.92, "centre's_neighbours": [{"atoms": "Si2–N5", "group": "NH(Si)(Si), which leaves", "length_ang": 2.673, "bond_order": 0.13, "charge": -1.17, "hydrogen_bonds_accepted": 0}, {"atoms": "Si2–N1", "group": "NH₃", "length_ang": 1.937, "bond_order": 0.47, "charge": -0.75, "hydrogen_bonds_accepted": 0, "angle_from_the_leaving_atom": 83}, {"atoms": "Si2–F3", "group": "F", "length_ang": 1.666, "bond_order": 0.54, "charge": -0.61, "hydrogen_bonds_accepted": 0, "angle_from_the_leaving_atom": 83}, {"atoms": "Si2–F4", "group": "F", "length_ang": 1.658, "bond_order": 0.55, "charge": -0.61, "hydrogen_bonds_accepted": 0, "angle_from_the_leaving_atom": 78}, {"atoms": "Si2–O10", "group": "O(P)", "length_ang": 1.696, "bond_order": 0.63, "charge": -0.99, "hydrogen_bonds_accepted": 0, "angle_from_the_leaving_atom": 80}, {"atoms": "Si2–O15", "group": "OH", "length_ang": 1.68, "bond_order": 0.66, "charge": -0.89, "hydrogen_bonds_accepted": 1, "angle_from_the_leaving_atom": 175}]}, {"point": "the products' complex", "molecules": "SiH₅PNO₅F₂⁻ + Si₂H₇N + 2 H₂O", "free_energy_at_25_C_kJ_per_mol": {"ωB97M-V": -59.1, "PBE0-D3(BJ)": -55.8, "r²SCAN-D4": -66.6, "LC-ωPBE-D3(BJ)": -60.7, "ωB97M-V in C-PCM": -54.6}, "energy_without_thermal_terms_by_ωB97M-V_kJ_per_mol": -133.2, "centre": "Si2", "centre's_charge": 1.95, "centre's_neighbours": [{"atoms": "Si2–N5", "group": "NH(Si)(Si), which leaves", "length_ang": 3.685, "bond_order": 0, "charge": -1.17, "hydrogen_bonds_accepted": 1}, {"atoms": "Si2–N1", "group": "NH₃", "length_ang": 1.936, "bond_order": 0.45, "charge": -0.78, "hydrogen_bonds_accepted": 0}, {"atoms": "Si2–F3", "group": "F", "length_ang": 1.702, "bond_order": 0.52, "charge": -0.61, "hydrogen_bonds_accepted": 1}, {"atoms": "Si2–F4", "group": "F", "length_ang": 1.632, "bond_order": 0.6, "charge": -0.59, "hydrogen_bonds_accepted": 0}, {"atoms": "Si2–O10", "group": "O(P)", "length_ang": 1.665, "bond_order": 0.64, "charge": -0.99, "hydrogen_bonds_accepted": 1}, {"atoms": "Si2–O15", "group": "OH", "length_ang": 1.65, "bond_order": 0.75, "charge": -0.9, "hydrogen_bonds_accepted": 0}]}], "barrier": {"at_25_C_kJ_per_mol": {"ωB97M-V": 30.0, "PBE0-D3(BJ)": 30.1, "r²SCAN-D4": 26.6, "LC-ωPBE-D3(BJ)": 31.7, "ωB97M-V in C-PCM": 31.7}, "range_over_the_methods_kJ_per_mol": 5.1, "that_range_as_percent_of_ωB97M-V's_barrier": 17, "by_ωB97M-V_it_runs": "from the separate reactants to held point 1", "its_parts_by_ωB97M-V_kJ_per_mol": {"energy_in_a_vacuum": -89.6, "the_continuum": 59.3, "zero_point_energy": 6.5, "thermal_enthalpy": 0.2, "minus_T_times_entropy": 53.7}, "the_same_rise_by_the_structures'_B3LYP-D4_kJ_per_mol": 27.8}, "rates": [{"celsius": 25, "barrier_by_ωB97M-V_kJ_per_mol": 30.0, "log10_of_the_rate_per_second_with_1_mol_per_L_of_etchant": {"ωB97M-V": 7.5, "PBE0-D3(BJ)": 7.5, "r²SCAN-D4": 8.1, "LC-ωPBE-D3(BJ)": 7.2, "ωB97M-V in C-PCM": 7.2}, "log10_of_the_dilute_rate_constant_from_the_separate_reactants_by_ωB97M-V_L_per_mol_s": 7.5}, {"celsius": 80, "barrier_by_ωB97M-V_kJ_per_mol": 40.6, "log10_of_the_rate_per_second_with_1_mol_per_L_of_etchant": {"ωB97M-V": 6.9, "PBE0-D3(BJ)": 6.9, "r²SCAN-D4": 7.4, "LC-ωPBE-D3(BJ)": 6.6, "ωB97M-V in C-PCM": 6.8}}, {"celsius": 160, "barrier_by_ωB97M-V_kJ_per_mol": 56.0, "log10_of_the_rate_per_second_with_1_mol_per_L_of_etchant": {"ωB97M-V": 6.2, "PBE0-D3(BJ)": 6.2, "r²SCAN-D4": 6.6, "LC-ωPBE-D3(BJ)": 6.0, "ωB97M-V in C-PCM": 6.1}}], "ways_into_side_wells": [{"from": "intermediate 4", "to": "an adduct", "point": "saddle 6", "what": "Between the two ends of its descents, Si2–O12 breaks.", "unstable_mode_per_cm": "71i", "that_mode_mostly_changes": ["Si2–O12"], "free_energy_at_25_C_kJ_per_mol": {"ωB97M-V": -6.8, "PBE0-D3(BJ)": 2.1, "r²SCAN-D4": -9.3, "LC-ωPBE-D3(BJ)": -7.9, "ωB97M-V in C-PCM": 0.3}, "energy_without_thermal_terms_by_ωB97M-V_kJ_per_mol": -78.6, "centre": "Si2", "centre's_charge": 1.87, "centre's_neighbours": [{"atoms": "Si2–N5", "group": "N(Si)(Si), which leaves", "length_ang": 1.759, "bond_order": 0.67, "charge": -1.34, "hydrogen_bonds_accepted": 0}, {"atoms": "Si2–N1", "group": "NH₃", "length_ang": 1.912, "bond_order": 0.49, "charge": -0.75, "hydrogen_bonds_accepted": 0, "angle_from_the_leaving_atom": 98}, {"atoms": "Si2–F3", "group": "F", "length_ang": 1.671, "bond_order": 0.53, "charge": -0.61, "hydrogen_bonds_accepted": 0, "angle_from_the_leaving_atom": 99}, {"atoms": "Si2–F4", "group": "F", "length_ang": 1.7, "bond_order": 0.5, "charge": -0.59, "hydrogen_bonds_accepted": 1, "angle_from_the_leaving_atom": 98}, {"atoms": "Si2–O12", "group": "O(P)", "length_ang": 2.539, "bond_order": 0.15, "charge": -1.04, "hydrogen_bonds_accepted": 1, "angle_from_the_leaving_atom": 171}, {"atoms": "Si2–O15", "group": "OH", "length_ang": 1.706, "bond_order": 0.66, "charge": -0.86, "hydrogen_bonds_accepted": 1, "angle_from_the_leaving_atom": 106}]}], "net_reaction": {"about": "That bond's reaction with the neutral reagent, between separate molecules in the continuum with no explicit water, each at 1 mol/L but for water, which is pure. Against eight measured equilibria, ωB97M-V's net reactions are 28 kJ/mol (109%) too favourable for the four in which HF replaces a borate's OH, and 6 (47%) off on average for the rest.", "smiles": "N[Si](F)(F)N([SiH3])[SiH3] + O=P(O)(O)O >> N[Si](F)(F)OP(=O)(O)O + [SiH3]N[SiH3]", "free_energy_at_25_C_kJ_per_mol": {"ωB97M-V": -27.3, "PBE0-D3(BJ)": -25.4, "r²SCAN-D4": -30.2, "LC-ωPBE-D3(BJ)": -24.3, "CCSD(T)": -29.4, "ωB97M-V in C-PCM": -30.3}, "energy_without_thermal_terms_by_ωB97M-V_kJ_per_mol": -20.5}, "other_saddles_or_held_points": {"about": "These are the structures' own B3LYP-D4 energies, with no thermal terms, above the reactants' complex. None is on the paths above.", "list": [{"between": ["an adduct", "an adduct"], "is_a_saddle": true, "energy_kJ_per_mol": -3.0, "changing_bonds_ang": ["N–H 1.29", "O–H 1.47", "O–H 1.21", "O–H 1.04"]}, {"between": ["the reactants' complex", "intermediate 2"], "is_a_saddle": true, "energy_kJ_per_mol": 9.9, "changing_bonds_ang": ["Si–O 2.40", "O–H 1.03"]}, {"between": ["the reactants' complex", "an adduct"], "is_a_saddle": false, "energy_kJ_per_mol": 11.6, "changing_bonds_ang": ["Si–O 3.37"]}]}, "starts_in_the_search": 9453, "doubts": ["Some of these results are doubtful; see the notes after them."], "series": ["Si–N(SiH₃)₂, with NH₂ or F on the centre, in which what changes is the number of F groups on the centre", "Si(NH₂)F₂–N(SiH₃)₂ with each etchant"], "structures_ang": {"the separate cluster": ["N 1.735 1.471 -0.707", "Si 0.326 1.342 0.193", "F 0.452 1.795 1.737", "F -0.692 2.445 -0.391", "N -0.315 -0.230 0.157", "Si -1.493 -0.810 1.329", "Si 0.149 -1.332 -1.137", "H 2.007 2.350 -1.144", "H 2.539 0.867 -0.544", "H -1.907 0.328 2.180", "H -2.674 -1.357 0.619", "H -0.908 -1.881 2.170", "H 1.595 -1.646 -1.083", "H -0.629 -2.575 -0.913", "H -0.184 -0.768 -2.466"], "the reactants' complex": ["N 1.108 1.514 -1.019", "Si 1.256 2.073 0.573", "F 0.302 3.357 0.741", "F 2.722 2.675 0.864", "N 0.824 0.933 1.750", "Si -0.641 1.116 2.714", "Si 1.843 -0.460 2.094", "O -3.660 -0.147 -0.789", "P -2.244 -0.234 -1.254", "O -1.654 1.256 -1.341", "O -2.270 -0.751 -2.772", "O -1.285 -1.091 -0.452", "O 1.190 -1.422 -1.348", "O -1.937 -2.479 1.772", "O 0.167 -1.030 -3.833", "H 1.366 0.534 -1.190", "H 1.463 2.105 -1.774", "H -1.833 1.248 1.849", "H -0.546 2.302 3.598", "H -0.738 -0.108 3.543", "H 1.090 -1.718 1.893", "H 2.313 -0.408 3.499", "H 3.003 -0.399 1.176", "H -0.658 1.324 -1.280", "H -1.365 -0.845 -3.193", "H 1.605 -2.235 -1.027", "H 0.277 -1.388 -0.946", "H -1.165 -2.381 2.348", "H -1.709 -1.952 0.964", "H 0.502 -0.181 -4.159", "H 0.674 -1.207 -3.001"], "held point 1": ["N -1.422 1.307 0.312", "Si -1.246 0.942 -1.338", "F 0.098 1.586 -1.935", "F -2.392 1.796 -2.094", "N -1.345 -0.688 -1.797", "Si -2.860 -1.551 -1.563", "Si -0.043 -1.617 -2.536", "O 1.216 -0.648 0.040", "P 2.665 -0.253 0.173", "O 2.798 1.337 -0.048", "O 3.139 -0.490 1.693", "O 3.673 -0.906 -0.716", "O -0.510 -1.063 1.974", "O 1.283 0.567 3.330", "O 0.869 2.552 1.381", "H -1.350 0.526 0.971", "H 0.565 -0.041 3.038", "H -2.563 -2.906 -1.038", "H -3.687 -0.791 -0.597", "H -3.600 -1.690 -2.841", "H -0.619 -2.240 -3.760", "H 1.078 -0.748 -2.935", "H 0.394 -2.728 -1.666", "H 2.494 -0.119 2.363", "H 0.028 2.214 0.971", "H -0.653 -2.005 2.141", "H 0.163 -1.011 1.235", "H 1.130 1.376 2.795", "H 2.108 1.857 0.450", "H 0.784 3.516 1.425", "H -2.198 1.917 0.572"], "intermediate 1": ["N 0.162 0.790 -1.880", "Si -0.301 -0.428 -0.722", "F 0.872 -1.507 -1.366", "F -1.451 0.697 -0.039", "N -1.560 -1.635 -0.876", "Si -3.198 -1.229 -0.438", "Si -1.129 -3.225 -1.448", "O 0.518 -0.371 0.773", "P 1.888 -0.759 1.412", "O 3.022 -0.277 0.421", "O 1.974 0.146 2.699", "O 2.059 -2.188 1.751", "O -1.159 2.619 1.850", "O 2.298 2.028 -0.615", "O 1.577 2.617 2.033", "H -0.518 1.519 -2.084", "H 1.517 1.673 -1.144", "H -3.750 -0.100 -1.227", "H -4.049 -2.411 -0.733", "H -3.369 -0.933 1.007", "H -2.359 -4.059 -1.427", "H -0.633 -3.236 -2.847", "H -0.136 -3.909 -0.583", "H 1.828 1.140 2.502", "H 0.589 2.678 1.998", "H -1.567 2.295 2.667", "H -1.295 1.899 1.197", "H 2.865 2.505 -1.240", "H 2.865 0.631 0.012", "H 1.852 2.570 1.090", "H 0.589 0.461 -2.744"], "saddle 1": ["N -0.170 0.878 -1.853", "Si -0.480 -0.404 -0.658", "F 0.436 -1.484 -1.626", "F -1.351 0.774 0.290", "N -1.854 -1.477 -0.644", "Si -1.687 -3.064 -1.353", "Si -3.351 -0.954 0.087", "O 0.637 -0.496 0.604", "P 2.142 -0.910 0.852", "O 3.016 0.034 0.008", "O 2.352 -0.574 2.390", "O 2.411 -2.361 0.658", "O 0.291 2.882 1.101", "O 1.987 1.948 -1.045", "O 1.787 1.879 3.134", "H -0.873 1.618 -1.883", "H 1.038 1.514 -1.476", "H -0.591 -3.855 -0.741", "H -2.949 -3.804 -1.095", "H -1.496 -3.034 -2.824", "H -4.356 -2.024 -0.137", "H -3.253 -0.753 1.554", "H -3.892 0.281 -0.533", "H 2.135 0.373 2.665", "H 1.248 1.873 3.940", "H -0.364 2.189 0.885", "H 0.944 2.815 0.377", "H 2.534 2.292 -1.769", "H 2.525 1.040 -0.534", "H 1.202 2.269 2.431", "H -0.016 0.538 -2.804"], "intermediate 2": ["N 2.470 0.853 -1.114", "Si 1.009 0.142 -0.201", "F 0.658 1.764 0.208", "F 1.539 -1.392 -0.725", "N 1.077 -0.330 1.467", "Si 1.331 -2.016 1.861", "Si 0.883 0.884 2.712", "O -2.366 1.184 -0.176", "P -1.672 0.831 -1.465", "O -0.350 -0.014 -1.148", "O -2.533 -0.238 -2.286", "O -1.347 1.954 -2.408", "O -2.819 -0.855 1.499", "O 1.197 2.199 -3.242", "O -3.037 -2.367 -0.758", "H 3.131 0.149 -1.458", "H 2.996 1.525 -0.543", "H 0.336 -2.901 1.209", "H 2.696 -2.494 1.534", "H 1.153 -2.163 3.328", "H -0.467 1.496 2.725", "H 1.903 1.957 2.620", "H 1.075 0.210 4.020", "H -2.749 -1.060 -1.752", "H -2.610 -0.056 0.940", "H -2.019 -1.019 2.020", "H -2.297 -2.991 -0.818", "H 0.244 2.142 -2.958", "H 1.395 3.147 -3.278", "H -2.939 -1.934 0.129", "H 2.112 1.393 -1.943"], "saddle 2": ["N 0.937 0.834 -1.727", "Si 0.228 0.934 0.024", "F 0.638 2.566 -0.064", "F 0.649 1.012 1.646", "N -1.489 1.087 -0.151", "Si -2.474 -0.347 -0.011", "Si -2.177 2.660 -0.456", "O 0.318 -2.767 1.589", "P 1.147 -2.069 0.409", "O 1.075 -2.997 -0.772", "O 2.520 -1.683 0.900", "O 0.314 -0.768 0.078", "O 0.166 -1.706 -2.975", "O -0.002 -0.936 3.531", "O 3.231 0.737 0.046", "H 0.645 -0.029 -2.227", "H 1.963 0.822 -1.657", "H -2.277 -1.045 1.280", "H -2.250 -1.311 -1.116", "H -3.894 0.082 -0.075", "H -3.635 2.499 -0.674", "H -1.599 3.282 -1.673", "H -1.985 3.596 0.680", "H 0.687 1.645 -2.300", "H 0.690 -0.961 4.210", "H 3.418 1.304 0.807", "H 0.473 -2.228 -2.187", "H 0.204 -2.166 2.379", "H -0.801 -1.718 -2.910", "H 0.220 -0.163 2.973", "H 3.060 -0.167 0.424"], "intermediate 3": ["N 0.868 0.847 -1.800", "Si 0.451 0.937 0.091", "F 0.762 2.600 0.005", "F 0.382 1.046 1.804", "N -1.314 1.107 -0.191", "Si -2.317 -0.291 -0.018", "Si -1.969 2.673 -0.510", "O 0.490 -2.815 1.621", "P 1.193 -2.106 0.373", "O 1.051 -3.044 -0.792", "O 2.608 -1.689 0.743", "O 0.356 -0.800 0.127", "O 0.120 -1.774 -3.003", "O 0.194 -1.010 3.554", "O 2.377 0.777 0.329", "H 0.546 -0.037 -2.231", "H 1.872 0.918 -1.985", "H -2.183 -0.968 1.297", "H -2.133 -1.313 -1.081", "H -3.737 0.150 -0.115", "H -3.422 2.548 -0.797", "H -1.350 3.312 -1.703", "H -1.835 3.627 0.623", "H 0.424 1.612 -2.314", "H 0.956 -0.956 4.151", "H 2.723 1.355 1.027", "H 0.438 -2.280 -2.210", "H 0.400 -2.202 2.409", "H -0.846 -1.812 -2.941", "H 0.261 -0.216 2.979", "H 2.636 -0.196 0.562"], "saddle 3": ["N 0.279 0.814 -1.946", "Si 0.472 0.929 -0.012", "F 0.775 2.593 -0.207", "F 0.843 1.053 1.671", "N -1.307 1.189 0.213", "Si -1.926 2.796 0.123", "Si -2.311 -0.161 0.605", "O 0.839 -2.794 1.558", "P 1.048 -2.151 0.123", "O 0.567 -3.139 -0.891", "O 2.535 -1.733 -0.026", "O 0.232 -0.826 0.099", "O 1.129 -0.961 3.418", "O -0.663 -1.832 -2.950", "O 2.265 0.632 -0.312", "H -0.095 -0.095 -2.268", "H 1.170 0.954 -2.428", "H -1.672 3.441 -1.195", "H -1.402 3.713 1.172", "H -3.404 2.765 0.295", "H -2.452 -1.165 -0.481", "H -3.688 0.352 0.860", "H -1.915 -0.880 1.844", "H -0.358 1.535 -2.292", "H -0.218 -2.365 -2.245", "H 2.542 -0.558 -0.162", "H 0.989 -2.144 2.315", "H 1.051 -0.172 2.835", "H 2.024 -0.919 3.788", "H -0.185 -2.045 -3.765", "H 2.832 1.171 0.260"], "intermediate 4": ["N 0.254 0.595 -2.079", "Si 0.535 0.948 -0.178", "F 0.714 2.602 -0.572", "F 0.915 1.288 1.480", "N -1.260 1.147 0.084", "Si -2.231 -0.229 0.460", "Si -1.921 2.737 0.012", "O 0.906 -2.501 1.941", "P 1.192 -2.069 0.451", "O 0.886 -3.222 -0.443", "O 2.698 -1.610 0.378", "O 0.355 -0.807 0.148", "O 0.787 -0.423 3.516", "O -0.166 -2.280 -2.799", "O 2.275 0.685 -0.495", "H 0.084 -0.403 -2.293", "H 1.064 0.881 -2.633", "H -2.248 -1.274 -0.598", "H -3.644 0.226 0.595", "H -1.902 -0.893 1.749", "H -3.370 2.681 0.348", "H -1.837 3.360 -1.339", "H -1.311 3.691 0.977", "H -0.552 1.114 -2.435", "H 0.222 -2.682 -1.984", "H 2.711 -0.628 0.022", "H 0.873 -1.730 2.600", "H -0.086 -0.374 3.934", "H 0.781 0.275 2.819", "H 0.451 -2.512 -3.508", "H 2.824 1.408 -0.161"], "saddle 4": ["N 2.608 0.303 -0.710", "Si 1.023 -0.380 0.276", "F 2.117 -1.460 0.992", "F 0.857 -1.451 -1.073", "N -0.125 0.865 -0.640", "Si 0.076 2.552 -0.118", "Si -0.441 0.562 -2.357", "O -2.285 0.121 0.386", "P -1.844 -1.054 1.299", "O -2.257 -0.905 2.728", "O -2.482 -2.401 0.749", "O -0.308 -1.191 1.105", "O -0.393 0.932 3.766", "O -1.129 -3.306 -1.327", "O 1.237 0.812 1.513", "H 3.166 0.954 -0.151", "H 2.408 0.779 -1.594", "H 1.484 3.005 -0.157", "H -0.657 3.382 -1.114", "H -0.554 2.804 1.191", "H -1.230 1.699 -2.890", "H 0.819 0.484 -3.135", "H -1.239 -0.666 -2.538", "H 3.222 -0.481 -0.946", "H -1.563 -3.120 -2.174", "H -2.033 -2.754 -0.080", "H 2.110 0.820 1.928", "H -1.293 0.548 -0.136", "H 0.189 0.917 2.972", "H -0.377 -2.676 -1.288", "H -1.107 0.303 3.524"], "intermediate 5": ["N 1.996 1.763 0.288", "Si 0.269 1.005 -0.103", "F -0.155 2.422 -0.960", "F -0.287 1.725 1.334", "N -1.564 0.309 -0.384", "Si -1.613 -1.068 -1.548", "Si -2.811 1.571 -0.685", "O 2.428 -0.081 2.440", "P 1.403 -1.067 1.934", "O 0.634 -0.474 0.708", "O 2.144 -2.342 1.280", "O 0.424 -1.604 2.949", "O -2.111 -1.020 2.137", "O 2.704 -1.665 -1.267", "O 0.827 0.263 -1.578", "H -1.795 -0.121 0.543", "H 1.942 2.761 0.504", "H -2.975 -1.643 -1.403", "H -1.480 -0.558 -2.925", "H -0.630 -2.105 -1.204", "H -4.127 0.915 -0.490", "H -2.702 2.018 -2.087", "H -2.676 2.681 0.273", "H 2.393 1.280 1.115", "H 3.572 -1.253 -1.393", "H -2.570 -1.859 1.982", "H 2.044 -0.937 -1.423", "H -1.202 -1.276 2.449", "H 2.444 -2.142 0.348", "H 2.660 1.653 -0.483", "H 0.813 0.847 -2.349"], "saddle 5": ["N -1.811 1.427 1.321", "Si -0.403 0.175 0.871", "F -1.606 -0.967 1.024", "F 0.430 1.488 0.292", "N -1.397 0.443 -1.595", "Si -2.728 -0.672 -1.796", "Si -1.430 2.110 -2.133", "O 2.191 -2.496 -1.011", "P 1.696 -1.073 -1.045", "O 0.556 -0.955 0.046", "O 2.862 -0.083 -0.548", "O 1.204 -0.547 -2.365", "O 2.989 -0.284 2.151", "O 3.143 -3.072 1.519", "O 0.282 0.156 2.405", "H -0.513 0.022 -1.944", "H -2.585 1.460 0.652", "H -2.254 -2.050 -1.547", "H -3.814 -0.306 -0.854", "H -3.293 -0.609 -3.172", "H -2.240 2.260 -3.372", "H -2.051 2.970 -1.097", "H -0.048 2.557 -2.404", "H -2.229 1.164 2.220", "H 2.809 -2.941 0.599", "H 3.529 0.320 2.682", "H -0.062 -0.516 3.013", "H 3.030 -0.138 0.430", "H 3.164 -2.162 1.876", "H -1.464 2.386 1.422", "H 2.046 -0.070 2.360"], "the products' complex": ["N 0.500 3.113 -1.130", "Si 0.880 1.828 0.268", "F 1.220 0.747 1.538", "F 0.736 3.060 1.329", "N 0.587 -1.759 -0.527", "Si 1.884 -2.332 0.467", "Si 0.344 -1.985 -2.228", "O -2.335 1.544 1.500", "P -2.087 1.299 -0.063", "O -0.506 0.996 -0.131", "O -2.776 0.047 -0.525", "O -2.380 2.587 -0.768", "O -1.092 -0.424 2.801", "O -2.036 -2.182 0.876", "O 2.300 1.507 -0.508", "H 0.155 -0.890 -0.193", "H -0.496 3.380 -1.095", "H 2.286 -3.666 -0.041", "H 3.084 -1.449 0.441", "H 1.431 -2.446 1.874", "H 1.040 -3.232 -2.627", "H 0.882 -0.857 -3.036", "H -1.104 -2.103 -2.533", "H 0.660 2.715 -2.061", "H -1.194 -2.395 0.429", "H -1.379 -1.149 2.192", "H -0.209 -0.165 2.478", "H -1.952 0.814 2.073", "H -2.375 -1.412 0.350", "H 1.066 3.964 -1.069", "H 2.869 0.848 -0.083"], "saddle 6": ["N -0.128 -1.962 -0.184", "Si 0.294 -0.282 0.627", "F 1.828 -0.906 0.847", "F -1.130 0.297 -0.101", "N -0.374 -0.600 2.223", "Si -2.073 -0.370 2.503", "Si 0.706 -1.099 3.488", "O 3.063 0.344 -3.359", "P 2.031 0.823 -2.393", "O 2.775 1.565 -1.181", "O 1.175 1.963 -3.129", "O 1.067 -0.180 -1.789", "O -1.185 -0.758 -3.238", "O -1.112 2.470 -1.836", "O 0.954 1.290 0.685", "H 0.206 -2.744 0.388", "H -1.133 -2.096 -0.329", "H -2.493 1.048 2.358", "H -2.389 -0.797 3.888", "H -2.900 -1.184 1.576", "H 1.846 -0.162 3.653", "H 1.266 -2.457 3.255", "H -0.043 -1.135 4.768", "H 0.324 -2.031 -1.100", "H -1.222 1.687 -1.261", "H 2.175 1.562 -0.377", "H -1.906 -0.395 -2.703", "H 0.315 2.176 -2.663", "H -0.369 -0.521 -2.733", "H -1.874 2.454 -2.435", "H 0.308 1.999 0.554"]}, "notes_on_the_results": {"doubts": ["The highest point of the climb is held point 1, and no saddle, so the barrier is only a rough one."]}, "run_times": ["search by a learned potential (OrbMol-v2) plus a model of solvation (31 atoms): 988 s on 32 vCPUs (AMD EPYC).", "convergence of saddles, with the descents to their ends, by B3LYP-D4 in C-PCM water, in PySCF, 10 runs (31 atoms): 446 to 1,675 s each on 16 vCPUs (AMD EPYC).", "relaxation of the lowest candidates by B3LYP-D4 in C-PCM water, in PySCF, 10 runs (31 atoms): 78 to 1,529 s each on 16 vCPUs (AMD EPYC, Intel Xeon).", "vibrations by B3LYP-D4 in C-PCM water, in PySCF, 19 runs (31 atoms): 817 to 2,091 s each on 32 vCPUs (AMD EPYC, Intel Xeon).", "def2-TZVPD single points in PySCF, in four functionals in SMD water, and in ωB97M-V also in C-PCM and a vacuum, 20 runs (31 atoms): 857 to 1,747 s each on 8 vCPUs (AMD EPYC, Intel Xeon).", "search by a learned potential (OrbMol-v2) plus a model of solvation, 5 runs (13 to 31 atoms): 121 to 1,699 s each on 16 vCPUs (AMD EPYC).", "relaxed scan of a bond by B3LYP-D4 in C-PCM water, in PySCF (31 atoms): 2,319 s on 16 vCPUs (AMD EPYC).", "relaxation of the lowest candidates by B3LYP-D4 in C-PCM water, in PySCF, 5 runs (8 to 16 atoms): 53 to 280 s each on 4 vCPUs (AMD EPYC).", "vibrations by B3LYP-D4 in C-PCM water, in PySCF, 3 runs (13 to 16 atoms): 142 to 207 s each on 16 vCPUs (AMD EPYC).", "search by a learned potential (OrbMol-v2) plus a model of solvation, 2 runs (8 to 10 atoms): 133 to 161 s each on 4 vCPUs (AMD EPYC).", "vibrations by B3LYP-D4 in C-PCM water, in PySCF, 2 runs (8 to 10 atoms): 79 to 86 s each on 4 vCPUs (AMD EPYC).", "def2-TZVPD single points in PySCF, in four functionals in SMD water, and in ωB97M-V also in C-PCM and a vacuum, 5 runs (8 to 16 atoms): 84 to 262 s each on 4 vCPUs (AMD EPYC)."]}